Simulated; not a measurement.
{"formula": "MoFeB", "space_group": "Pnma", "property": "magnetocrystalline anisotropy and orbital moments", "method": {"name": "r²SCAN with spin–orbit coupling, in the projected form, by second variation, summed by tetrahedra, without the spins' canting", "program": "dft", "known_error": "On 20 ferromagnetic metals in our tests, given their measured structures and orders, it had the measured easy direction for 16 and the anisotropy constant within a factor of two for 10, but another order can reverse its sign. r²SCAN has no unique form for spins that can tilt. On 60 random magnets with small cells, in the DFT code but with smearing, older PAW data and coarser k-meshes, the spin–orbit part in its multicollinear form, which we trust less, differed from the projected form's by a median of 21%, and had the other sign for 6."}, "notes": ["The anisotropy is for 0 K, and includes the dipolar energy. We haven't tested the orbital moments against measurements.", "The remaining notes are on the crystal's structure and ground state.", "r²SCAN puts the magnetic metals Cr, Fe and Co too low in energy beside many of their compounds, so one that has been made can seem unstable, most of all where that element is among its competing phases.", "r²SCAN can give a metal moments that are too large, or that the real one lacks, and can choose the wrong order."], "caution": "The crystal's structure or ground state is in some doubt; see the notes after the results.", "values": {"anisotropy_constant_MJ_per_m3": 0.15, "anisotropy_energy_meV_per_magnetic_atom": 0.029, "easy_axis": "b", "hard_axis": "[1 0 −0.57]", "direction_is_clear_of_the_k_point_error": true, "orbital_moments_μB": {"spins along b": {"Fe": 0.057}, "spins along [0.80 0 1]": {"Fe": 0.05}}}, "structure": {"cell": {"a": 5.832, "b": 3.123, "c": 6.916}, "sites": [["Mo", "4c", 0.0316, 0.25, 0.1676], ["Fe", "4c", 0.1401, 0.25, 0.5572], ["B", "4c", 0.264, 0.25, 0.8643]], "relaxed_in": "r²SCAN", "starting_structure": "a calculated one, made by putting other elements into a structure from the Materials Project or the Crystallography Open Database and relaxing it with the learned potential PET-OMat"}, "ground_state": {"method": "r²SCAN", "program": "dft", "energy_above_hull_meV_per_atom": 44, "magnetic_order": "antiferromagnetic"}, "notes_on_the_results": {"notes": ["In the calculated order, spins are parallel out to 3.12 Å, and opposed in half of the Fe–Fe pairs at 3.95 Å and in half at 4.00 Å. The real crystal's pattern can be another.", "Spin–orbit coupling is added to the collinear state by second variation. In r²SCAN the spin moments within atomic spheres are Mo 0.00; Fe ±2.15 and ±2.12; B ±0.05 μB.", "The easiest direction is b. Spins along [0.80 0 1] cost 0.0292 meV per magnetic atom more, and along [1 0 −0.57], the hardest, 0.0802. The barrier between the first two is K = 0.149 MJ/m³, to within about 0.027 from the k-points and how they are summed. The order has less symmetry than the crystal, and these directions are for one of its domains.", "In meV per magnetic atom, the energy along [0.80 0 1] less that along b is made of −0.025 from spin–orbit coupling in second variation with smearing, −0.011 from removing the smearing and +0.065 from the dipolar fields between the atoms (without a sample's shape). Half the change in each element's spin–orbit energy is Mo +0.016, Fe −0.037, B +0.000. That splits what two elements cause together equally between them, and would add up to the first part if second order were exact.", "Orbital moments are means over a site's atoms, projected on orthogonalised (Löwdin) atomic orbitals, in second variation, and positive where parallel to the atom's spin.", "The dipolar part is summed over the spin density of the run without spin–orbit coupling. It leaves out each atom's field on itself, taking an atom to be all the points that lie nearest to it. With touching spheres as the atoms, it would be +0.066 meV per magnetic atom, in place of +0.065.", "In its projected form, r²SCAN sees the spin density only along the direction that is being tested, so a tilt of the spins away from that direction has no exchange field. Symmetry lets the spins cant when they lie along some of these directions. The projected form leaves out the energy of that canting, which can exceed the whole anisotropy, and reverse its sign.", "The finest k-mesh has 1,280 points. The directions' energies are summed on it by tetrahedra, which have no smearing but converge more slowly with the k-mesh. The density, the spin and orbital moments and the elements' shares have a Gaussian smearing of 0.1 eV. The PAW data and the cutoff, of 561 eV, are the defaults of the DFT code.", "The remaining notes are on the crystal's structure and ground state.", "In its magnetic order, a distortion strains the crystal by up to 0.4% and shifts atoms by up to 0.02 Å, which is averaged out in the structure that is given."]}, "run_times": {"this_property": ["r²SCAN single point (24 atoms, 160 k-points, spin-polarised): 62 s on 8 vCPUs (Intel Xeon).", "NumPy and SciPy, dipolar sum over the spin density: 11 s on 8 vCPUs (Intel Xeon).", "r²SCAN single point with force-theorem magnetic anisotropy, continued from the converged state (24 atoms, 160 k-points, 1,280-point k-mesh for the non-self-consistent bands, spin-polarised): 19 min on 8 vCPUs (Intel Xeon).", "Together these used 2.7 vCPU-hours."]}}